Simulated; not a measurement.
{"formula": "Rb2Hg2Te2Se", "space_group": "C2/m", "property": "Bader charges", "method": {"name": "r²SCAN+rVV10, with Bader's analysis of the density", "program": "our DFT code", "known_error": "In our tests on over 100 crystals, our DFT code's and VASP's mean charges of an element differed by 0.01 e in the median, and by about 0.3 e at most, in perchlorates, where our DFT code's match a calculation with all the electrons."}, "notes": ["A Bader charge is not an oxidation state: in a salt it's usually smaller, and in an alloy it also counts how the atoms share the space.", "Our own script averages the atoms' charges, and gives any maximum of the density on a bond between two like atoms of a non-metal or metalloid to those atoms.", "The values leave out spin–orbit coupling.", "The remaining notes are on the crystal's structure and ground state.", "Without spin–orbit coupling, a narrow gap in r²SCAN+rVV10 of a compound of Sb, Te, Hg or Tl can be too wide as well as too narrow.", "With spin–orbit coupling a gap in r²SCAN+rVV10 is usually too narrow, so it needn't be nearer the real one than the gap without."], "structure": {"cell": {"a": 15.515, "b": 4.642, "c": 8.742, "beta": 126.49}, "sites": [["Rb", "4i", 0.4456, 0, 0.2037], ["Hg", "4i", 0.2008, 0, 0.3008], ["Te", "4i", 0.1766, 0, 0.6288], ["Se", "2a", 0, 0, 0]], "relaxed_in": "r²SCAN+rVV10", "starting_structure": "a calculated one from the Alexandria database"}, "values": {"mean_charges_e": {"Rb": 0.8, "Hg": 0.22, "Te": -0.56, "Se": -0.93}, "mean_basin_volumes_Å3": {"Rb": 30.6, "Hg": 28.9, "Te": 48.3, "Se": 37.2}}, "ground_state": {"method": "r²SCAN+rVV10", "program": "our DFT code", "energy_above_hull_meV_per_atom": 41, "magnetic_order": "none"}, "run_times": {"this_property": ["Our DFT code, r²SCAN+rVV10 single point with Bader charges (7 atoms, 189 k-points): 57 s on 4 vCPUs (Intel Xeon)."]}}